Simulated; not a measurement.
{"formula": "TiAg4Zn5", "space_group": "P4/mmm", "property": "a calculation that gave no result", "of": {"calculation": "the spins' linear response", "settings": {"transition": "Curie", "functional": "r2SCAN"}}, "method": {"name": "the spins' linear response, for the crystal as relaxed in r²SCAN", "program": "dft"}, "notes": ["The remaining notes are on the crystal's structure and ground state.", "r²SCAN can give a metal moments that are too large, or that the real one lacks, and can choose the wrong order."], "caution": "The crystal's structure or ground state is in some doubt; see the notes after the results.", "structure": {"cell": {"a": 2.898, "c": 18.485}, "sites": [["Ti", "1a", 0, 0, 0], ["Ag", "2g", 0, 0, 0.201], ["Ag", "2g", 0, 0, 0.4003], ["Zn", "1d", 0.5, 0.5, 0.5], ["Zn", "2h", 0.5, 0.5, 0.1013], ["Zn", "2h", 0.5, 0.5, 0.3003]], "relaxed_in": "r²SCAN", "starting_structure": "a calculated one from the Alexandria database"}, "ground_state": {"method": "r²SCAN", "program": "dft", "energy_above_hull_meV_per_atom": 40, "magnetic_order": "ferromagnetic", "kind_of_order_is_decided_in_this_method": false}, "notes_on_the_results": {"notes": ["The calculation in r²SCAN gave no ordering temperature. The response couldn't be completed, as happens where a moment dies on the finer mesh or the state is unstable, so there are no values.", "The remaining notes are on the crystal's structure and ground state.", "The magnetic order is undecided, since the lowest states are too close to rank with confidence."]}, "run_times": {"this_calculation": ["r²SCAN single point (10 atoms, 98 k-points, spin-polarised, light settings): 9 s on 4 vCPUs (AMD EPYC).", "r²SCAN single point with exchange couplings, stopped by an error (10 atoms, 867 k-points, spin-polarised): 51 s on 16 vCPUs (AMD EPYC).", "Together these used 14 vCPU-minutes."]}}